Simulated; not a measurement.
{"formula": "Fe3Ti(PO4)6", "space_group": "R3", "property": "orbital make-up of the electronic states", "method": {"name": "r²SCAN+U (U = 2.5 eV on Fe and 1.4 eV on Ti), with Löwdin's projections of the states", "program": "our DFT code", "known_error": "In our tests on eleven compounds of Cr to Ni, VASP's U, which acts on other orbitals than our DFT code's, gave the d states 1 to 9 points more of the valence edge, in one made the lowest empty state another band's, and moved the d states' centre up by up to 0.4 eV and the anion's p down by up to 0.6 in the five where those were compared, while another choice of orbitals often changes a share by 10 to 60% of itself."}, "notes": ["Our DFT code projects the states on free atoms' orbitals, made orthogonal by Löwdin's method, and our own script averages over energy, so counts and shares are approximate.", "A shell's centre is the mean energy of the middle 80% of its filled states, over all its element's atoms, and its marks are the means around their 10% and 90% points. Its count includes its share of the bonds, so a formally empty shell has one too.", "What a shell has below the lowest energy that is counted, as in the 2s bands of N, O and F, is left out, so its count can be short.", "Energies are from the Fermi level, and states are counted down to −12 eV. A shell may have gaps between its marks, so its centre is a mean and needn't be a level. Weight in a distant band can pull a mark far out, and the centre too.", "The U lowers the filled states of the shell that it acts on and raises the empty ones, so these figures depend on its size.", "Densities of states are of both spins, and are converged to about 5%, except beside narrow peaks and in dips. Those at the Fermi level are averaged over about 0.1 eV, so beside a steep edge they take in its tail.", "The rest of the states lies in shells that aren't named, such as most elements' outer s, or in no orbital, as between the atoms. Most metals' empty p shells aren't projected on, so their neighbours' counts and shares take in part of that weight.", "The remaining notes are on the crystal's structure and ground state.", "r²SCAN+U can choose the wrong magnetic order, or give one to a crystal that really has none."], "caution": "The crystal's structure or ground state is in some doubt; see the notes after the results.", "structure": {"cell": {"a": 8.592, "c": 22.064}, "sites": [["Fe", "3a", 0, 0, 0], ["Fe", "3a", 0, 0, 0.2204], ["Fe", "3a", 0, 0, 0.5044], ["Ti", "3a", 0, 0, 0.7212], ["P", "9b", 0.0495, 0.3791, 0.2802], ["P", "9b", 0.049, 0.6696, 0.7796], ["O", "9b", -0.0024, 0.8147, 0.7713], ["O", "9b", 0.007, 0.821, 0.0566], ["O", "9b", 0.0406, 0.2062, 0.5578], ["O", "9b", 0.0782, 0.2191, 0.2697], ["O", "9b", 0.1348, 0.4819, 0.6188], ["O", "9b", 0.1786, 0.7282, 0.1238], ["O", "9b", 0.1527, 0.4802, 0.3369], ["O", "9b", 0.181, 0.7233, 0.8326]], "relaxed_in": "r²SCAN+U (U = 2.5 eV on Fe and 1.4 eV on Ti)", "starting_structure": "a calculated one from the Alexandria database"}, "values": {"filled_shells": {"Fe 3d": {"electrons_per_atom": 5.6, "centre_eV": -5.54, "lower_mark_eV": -7.8, "upper_mark_eV": -1.8}, "Ti 3d": {"electrons_per_atom": 1.9, "centre_eV": -4.0, "lower_mark_eV": -7.3, "upper_mark_eV": -1.2}, "P 3p": {"electrons_per_atom": 1.0, "centre_eV": -4.94, "lower_mark_eV": -6.7, "upper_mark_eV": -2.2}, "O 2p": {"electrons_per_atom": 4.9, "centre_eV": -2.9, "lower_mark_eV": -6.6, "upper_mark_eV": -0.6}}, "states_at_the_fermi_level_per_eV_per_atom": 0.25, "mean_states_per_eV_per_atom_in_ranges_from_the_fermi_level": {"−1.5 to 0 eV": 0.69, "−0.3 to 0 eV": 0.34, "0 to 0.3 eV": 0.29, "0 to 1.5 eV": 0.098}, "shares_at_the_fermi_level_percent": {"O 2p": 97, "Fe 3d": 1, "the rest": 1}, "states_at_the_fermi_level_per_eV_per_atom_of_its_element": {"Fe 3d": 0.036, "Ti 3d": 0.031, "P 3p": 0.005, "O 2p": 0.34}}, "ground_state": {"method": "r²SCAN+U", "program": "our DFT code", "energy_above_hull_meV_per_atom": 157, "magnetic_order": "ferromagnetic", "kind_of_order_is_decided_in_this_method": false}, "notes_on_the_results": {"notes": ["Within 1.5 eV of the Fermi level the density of states, per eV and atom and averaged over about 0.1 eV, is highest (0.95) at −0.70 eV. Within 1.5 eV of the Fermi level it is lowest (0.000) at the upper end of that range.", "The remaining notes are on the crystal's structure and ground state.", "The magnetic order is undecided, since the lowest states are too close to rank with confidence.", "The gap depends on the order: in r²SCAN+U and on the same k-points, another state, with opposed spins and no net moment, has a gap of 0.20 eV.", "The Fe ions lie on a symmetry axis and, by a rough count from the net moment, may have their d level partly filled. Uniform strains that split it led to no clearly lower state, but no run started from a Jahn–Teller distortion that alternates from ion to ion. So r²SCAN+U could have missed a gap that needs such a distortion, or an order of the orbitals or charges.", "The electrons with a U may settle in several states, and this is the lowest that a search found in this cell.", "The crystal comes out as a metal with its U, which suits insulators: a U favours moments, and an order of charges or orbitals that would open a gap can be missed."]}, "run_times": {"this_property": ["Our DFT code, r²SCAN+U single point with density of states (34 atoms, 5×5×5 k-mesh, 10×10×10 k-mesh for the density of states, spin-polarised): 11 min on 16 vCPUs (AMD EPYC)."]}}